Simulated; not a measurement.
{"formula": "TaMnRu2", "space_group": "Fm-3m", "property": "relaxed structure and formation energy", "method": {"name": "r²SCAN", "program": "dft", "known_error": "On magnetic metals in our tests, it missed measured formation enthalpies by 0.08 eV per atom and volumes by 2% on average. Its competing phases and elements may have used any of our builds. Put on one zero, their energies agreed within 0.13 meV per atom in nine of ten, but about one magnetic run in fifty ended in another state."}, "notes": ["A learned potential took the relaxation's first steps, and DFT finished it. No distortion of lower symmetry was looked for, except any that an order of spins or orbitals brings, so the crystal may be unstable against one.", "The values with spin–orbit coupling rest on a further run, with no atom moved and the spins started along c. All the others leave it out.", "The hull is built from a list of measured and predicted phases of these elements, in the same method. Most of those were relaxed by a learned potential and then loosely by DFT, which in a few left the potential's cell as it was.", "In our tests the cohesive energies of 22 transition metals missed by 0.4 eV per atom on average, and a compound carries its elements' errors in proportion.", "The states at the Fermi level are averaged over about 0.1 eV.", "The formation energy is relative to bcc Ta, antiferromagnetic δ-Mn (lower in r²SCAN than its usual form) and hcp Ru.", "Our list of phases has no other structure of this formula, so none was compared.", "The relaxed crystal is itself among the listed phases, one from the Materials Project.", "r²SCAN can give a metal moments that are too large, or that the real one lacks, and can choose the wrong order."], "caution": "Some of these results are doubtful; see the notes after them.", "values": {"formation_energy_eV_per_atom": -0.396, "energy_above_hull_meV_per_atom": 0, "cohesive_energy_eV_per_atom": 6.34, "band_gap_eV": 0.0, "states_at_fermi_level_per_eV_per_atom": 0.81, "unenhanced_sommerfeld_coefficient_mJ_per_K2_per_mol_of_atoms": 1.9, "density_g_per_cm3": 12.32, "volume_Å3_per_atom": 14.76, "magnetic_order": "antiferromagnetic", "kind_of_order_is_decided_in_this_method": true, "net_moment_μB_per_formula_unit": 0.0, "formation_energy_with_spin_orbit_eV_per_atom": -0.399, "band_gap_with_spin_orbit_eV": 0.0, "states_at_fermi_level_with_spin_orbit_per_eV_per_atom": 0.81, "dimensions_of_bonding": 3, "is_polar": false, "nearest_neighbours_Å": {"Mn–Ru": 2.68, "Ta–Ru": 2.68}, "neighbours": {"Ta": "8 Ru at 2.68 Å and 6 Mn at 3.09 Å", "Mn": "8 Ru at 2.68 Å and 6 Ta at 3.09 Å", "Ru": "4 Ta at 2.68 Å, 4 Mn at 2.68 Å and 6 Ru at 3.09 Å"}, "lowest_mixture_of_other_formulas": [{"formula": "Ta2MnRu3", "space_group": "P4/mmm", "share_of_atoms": 0.75, "formation_energy_eV_per_atom": -0.429, "structure_is_from": "Alexandria"}, {"formula": "MnRu", "space_group": "Pm-3m", "share_of_atoms": 0.25, "formation_energy_eV_per_atom": -0.122, "structure_is_by_analogy": true}], "energy_above_that_mixture_meV_per_atom": -44}, "structure": {"cell": {"a": 6.181}, "sites": [["Ta", "4a", 0, 0, 0], ["Mn", "4b", 0.5, 0.5, 0.5], ["Ru", "8c", 0.25, 0.25, 0.25]], "relaxed_in": "r²SCAN", "before_relaxation": {"source": "a calculated one from the Open Quantum Materials Database", "space_group": "Fm-3m", "cell": {"a": 6.192}, "sites": [["Ta", "4a", 0, 0, 0], ["Mn", "4b", 0.5, 0.5, 0.5], ["Ru", "8c", 0.25, 0.25, 0.25]]}}, "notes_on_the_results": {"notes": ["In its magnetic order, a distortion strains the crystal by up to 0.5% and shifts atoms by up to 0.01 Å, which is averaged out in the structure that is given."]}, "run_times": {"relaxation_and_ground_state": ["The learned potential PET-OMat, first guess at the structure, which DFT may not use (4 atoms): 8 s on 4 vCPUs (AMD EPYC).", "r²SCAN single point, 7 runs (spin-polarised): from 3 s (4 atoms, 8×8×8 k-mesh, light settings) to 17 s (16 atoms, 128 k-points, light settings) on 4 vCPUs (AMD EPYC), summing to 58 s.", "r²SCAN single point, 2 runs (spin-polarised): 13 s (16 atoms, 128 k-points, light settings) and 22 s (8 atoms, 2,048 k-points) on 16 vCPUs (AMD EPYC).", "r²SCAN relaxation (4 atoms, 9×9×9 k-mesh, spin-polarised, 4 steps): 9 s on 4 vCPUs (AMD EPYC).", "r²SCAN relaxation, 3 runs (spin-polarised): from 9 s (4 atoms, 15×15×15 k-mesh, 4 steps) to 12 s (4 atoms, 16×16×16 k-mesh, 4 steps) on 16 vCPUs (AMD EPYC), summing to 33 s.", "r²SCAN single point with band energies (8 atoms, 2,048 k-points, bands at 213 k-points, spin-polarised): 22 s on 16 vCPUs (AMD EPYC).", "r²SCAN single point with density of states (8 atoms, 196 k-points, 1,568-point k-mesh for the density of states, spin-polarised): 10 s on 16 vCPUs (AMD EPYC).", "r²SCAN+SOC single point with density of states (8 atoms, 196 k-points, 1,568-point k-mesh for the density of states): 59 s on 16 vCPUs (AMD EPYC).", "Together these used 47 vCPU-minutes."]}}